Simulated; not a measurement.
{"title": "F₂ breaking its F–F bond, on bare monoclinic ZrO₂(001)", "sort": "an etchant's dissociation", "process": "chemical etching, by neutral molecules or atoms in a vacuum, with no ions, light or solvent", "equation": "the surface + F₂(g) → 2 F (each on 2 Zr), with the surface's Zr81–O94 and O89–O94 formed, and Zr82–O94 parted, where F97 has taken O94's site", "notation": "A star marks an atom that is bound to the rest of the solid, a dot a dangling bond, and (g) one molecule or atom in the gas.", "surface": "bare monoclinic ZrO₂(001).", "molecules": ["F₂, fluorine"], "series": [{"series": "A molecule breaks one of its bonds on a bare surface (the surface: bare monoclinic ZrO₂(001))", "what_changes": "the etchant", "here": "F₂"}, {"series": "A molecule breaks one of its bonds on a bare surface (the etchant: F₂)", "what_changes": "the surface and its site", "here": "bare monoclinic ZrO₂(001)"}], "method": {"slab": "The slab was cut from the bulk crystal, with 4 trilayers, of which the lowest is held. Its back is bare and relaxed. For this record DFT relaxed all but the 24 held atoms of the slab's 96 (Zr₃₂O₆₄), in a periodic cell of 10.26 by 10.46 Å at 90° (1.07 nm²) that is 25 Å high.", "dft": "Plane-wave PAW DFT, with a cutoff of 570 eV (around which the plane waves fade out), the Γ point alone, Gaussian smearing of 0.01 eV and a dipole correction. Each gas is one molecule in a box, at the same cutoff. Structures were converged on r²SCAN+rVV10's own forces, to 0.03 eV/Å unless a doubt says otherwise, by our optimiser, in which a learned potential only chooses the next point. Each energy is then a single point with a search for lower electronic states, magnetic ones included. The values in HSE06-D3(BJ), rev-vdW-DF2, RPBE and ωB97M-V are such single points on r²SCAN+rVV10's structures, and not those methods' own minima or saddles. RPBE has no dispersion term, so can put a state that dispersion binds, as it does a large adsorbed molecule, far too high.", "search": "Paths were searched with the potential PET-MAD (PET-MAD-S 1.6, learned from r²SCAN without spin), with D3(BJ) added. From 8 choices of reacting atoms it relaxed 80 poses with the bonds half made, tried to climb from 16 of them to saddles, and drove the bonds from 10 other starts, and found 10 paths, repeats included. One of the lowest paths was then tried in DFT. A lower path, or another reaction altogether, may exist. Any barrier between the gas and the path's start wasn't searched for in DFT. Beside those counts, a second search from 40 new starts, with another learned potential, offered DFT no further path. The lowest product was sought from poses of the whole gas, and then by 651 relaxations in another learned potential, with the fragments set down at random sites or as in like cases' products. DFT relaxed 4 of the forms that those searches gave. The times that are listed leave out those searches' runs on the potentials.", "zero_point_terms": "They are harmonic, from the vibrations of 11 atoms at and around the reacting bonds, with all the others held.", "warnings": "The optimiser's points go through the program's interface for dynamics, which can warn of a trajectory's energy whenever the search jumps to an unrelated structure. A real change of electronic state at a given structure shows against its single point, and is then listed as a doubt."}, "known_errors": ["This sort of step hasn't been checked against measurements. Where 17 saddles from the same search were set against experiments, mostly for small molecules on silicon and metals, r²SCAN+rVV10's energy from the gas was off by 0.38 eV on average (70% of their mean size), and too low in 16.", "In a random 44 steps with a whole barrier, a harder search from another seed moved that by a mean 0.04 eV (3%), and lowered no highest saddle by over 0.05 eV, but in two it found only a barrier 0.3 or 0.5 eV (5 or 48%) higher. Of eight with a partial or stray path, it lowered one by 1.05 eV (75% of those barriers' mean). Of 11 with no barrier, it gave a saddle in one. ", "Energies are electronic ones, extrapolated to no smearing, with no zero-point, thermal or entropy terms and no spin–orbit coupling. They hold for this slab and coverage, and the slab's size wasn't varied for this case."], "doubts": ["Some of these results are doubtful; see the notes after them."], "reacting_bonds": {"mechanism_searched": "One F–F bond parts. The halves were drawn towards open atoms of the surface, but are free to end anywhere, or to part further.", "site_and_mechanism": "with F drawn to Zr and F to O", "bonds_to_break": ["F97–F98"], "pairs_that_the_search_drew_together": ["Zr85–F97", "O92–F98"]}, "outcome": "No barrier was found along this path. DFT followed it downhill to the reacted state. It starts 0.09 eV below the reactants apart, with the gas's nearest atom 3.1 Å from one of the surface's. The lowest product found with no halogen in an anion's site and no new bond between anions is another form of 2 F (each on 2 Zr), which leaves two unpaired electrons on the surface's anions.", "values": [{"quantity": "barrier from the path's start to its end", "definition": "No saddle was found, in r²SCAN+rVV10. The other methods didn't test that.", "eV": {"r²SCAN+rVV10": 0.0}}, {"quantity": "reaction energy, with further reactions", "definition": "The energy of the path's end less that of the reactants apart. It's negative where the step releases energy. The product is the minimum in which this path ends, and may not be the lowest. It includes changes that the search didn't ask for (in the path's end, O89–O94 formed).", "eV": {"r²SCAN+rVV10": -6.22, "HSE06-D3(BJ)": -6.06, "rev-vdW-DF2": -5.72, "RPBE": -4.81, "ωB97M-V": -6.25}, "agreement": "The slab's 4 methods with dispersion agree on the sign, and span 0.53 eV, or 9% of r²SCAN+rVV10's value. RPBE, without dispersion, has the same sign as r²SCAN+rVV10.", "zero_point_term_to_add_eV": {"r²SCAN+rVV10": 0.06}}, {"quantity": "reaction energy to the lowest product found, with no further reaction", "definition": "The energy of the same bond's splitting, to the lowest product of a separate search over sites and conformers, which a learned potential proposed and DFT relaxed. No path to that product was calculated. This case's series take this value. In it F97 is bonded to Zr88 and Zr83; F98 is bonded to Zr86 and Zr81. The path's own product is lower, but has reacted further.", "eV": {"r²SCAN+rVV10": -5.4, "HSE06-D3(BJ)": -5.07, "rev-vdW-DF2": -4.56, "RPBE": -3.63, "ωB97M-V": -5.21}, "agreement": "The slab's 4 methods with dispersion agree on the sign, and span 0.84 eV, or 16% of r²SCAN+rVV10's value. RPBE, without dispersion, has the same sign as r²SCAN+rVV10."}], "states": {"about": "All of these are r²SCAN+rVV10's, unless a key names another method. An atom's number is its place in the cell, and a bonded neighbour is any atom within about 1.3 times the sum of the covalent radii, which at a saddle can be a mere contact. Energies count from the surface before the step, with any arriving gas far away. A slab's gap and edges are those of the whole thin slab at its k-points, surface states and underside included, so they aren't the material's own. Where a molecule has no bound empty level, its LUMO is a state of its box. The dipole is the whole cell's, and is positive where its positive end is on top.", "in_order": [{"state": "the surface before the step", "is": "a minimum", "bonded_neighbours_Å": {"Zr85": "O77 1.97, O93 1.99, O74 2.07, O92 2.10, O69 2.29", "O92": "Zr84 1.99, Zr85 2.10"}, "bader_charges_e": {"Zr85": 2.61, "O92": -1.3}, "gap_eV": {"r²SCAN+rVV10": 3.98, "HSE06-D3(BJ)": 5.06}, "band_edges_from_the_vacuum_eV": {"r²SCAN+rVV10": {"highest_filled": -7.34, "lowest_empty": -3.36}, "HSE06-D3(BJ)": {"highest_filled": -8.04, "lowest_empty": -2.98}}, "dipole_e_Å": 0.0}, {"state": "the arriving gas", "is": "a molecule of F₂", "lengths_Å": {"F97–F98": 1.4}, "bonded_neighbours_Å": {"F97": "F98 1.40", "F98": "F97 1.40"}, "bader_charges_e": {"F97": 0.0, "F98": 0.0}, "homo_lumo_gap_eV": {"r²SCAN+rVV10": 4.73, "HSE06-D3(BJ)": 7.19}}, {"state": "the path's start", "is": "no minimum, but the point from which DFT's free relaxation began, as the potential's search placed it", "energy_eV": -0.09, "lengths_Å": {"F97–F98": 1.4, "Zr85–F97": 3.92, "O92–F98": 3.11}}, {"state": "the path's end", "is": "a minimum", "energy_eV": -6.22, "lengths_Å": {"F97–F98": 2.5, "Zr85–F97": 3.97, "O92–F98": 2.96}, "bonded_neighbours_Å": {"Zr85": "O93 2.00, O77 2.04, O92 2.07, O74 2.10, O69 2.44, F98 2.11", "O92": "Zr84 1.96, Zr85 2.07", "F97": "Zr86 2.14, Zr82 2.17", "F98": "Zr85 2.11, Zr82 2.12"}, "bader_charges_e": {"Zr85": 2.68, "O92": -1.27, "F97": -0.77, "F98": -0.76, "sum over the atoms from the gas": -1.53}, "gap_eV": {"r²SCAN+rVV10": 3.68, "HSE06-D3(BJ)": 4.9}, "dipole_e_Å": -0.07, "other_bonds_since_the_reactants": "Zr81–O94, Zr82–F97, Zr82–F98, Zr85–F98, Zr86–F97 and O89–O94 formed, and Zr82–O94 parted"}]}, "structures": {"about": "Positions in Å of the reacting groups and the atoms that hold them, with the vacuum along +z. The minima and saddles are r²SCAN+rVV10's. The slab is periodic in its plane, so two bonded atoms may be printed a cell apart.", "the path's start": "O69 2.93 1.25 13.37; O74 3.19 -1.29 13.99; O77 5.33 1.52 14.30; Zr82 1.63 -2.41 14.90; Zr84 6.77 -2.42 14.89; Zr85 4.06 0.24 15.09; Zr86 4.05 5.48 15.09; O92 5.58 -1.06 15.73; O93 2.82 1.51 15.98; F97 4.56 -1.40 18.61; F98 5.47 -0.35 18.75", "the path's end": "O69 2.85 1.29 13.36; O74 3.18 -1.27 13.83; O77 5.29 1.51 14.28; Zr82 1.51 -2.05 14.99; Zr84 6.71 -2.43 14.85; Zr85 4.06 0.12 15.13; Zr86 3.86 5.36 15.08; O92 5.69 -1.00 15.72; O93 2.95 1.58 15.95; F97 2.75 -3.53 15.98; F98 2.80 -1.05 16.35"}, "notes_on_the_results": {"doubts": ["The program warned of the lowest product in rev-vdW-DF2 (changed order).", "The program warned of the lowest product in RPBE (changed order).", "By the path's end, O89–O94 formed too. The search didn't ask for that, and the energies include it."]}, "run_times": ["search for the step's paths with the learned potential PET-MAD and D3(BJ) (98 atoms): 1,073 s on 16 vCPUs (AMD EPYC).", "starts for a second search with the learned potential PET-MAD and D3(BJ) (98 atoms): 420 s on 8 vCPUs (AMD EPYC).", "searches for saddles and their ends with a learned potential, and not DFT (98 atoms): 24 s on one shared H100.", "r²SCAN+rVV10 relaxation, with the learned potential PET-MAD choosing the steps, 8 runs (96 to 98 atoms): 35 to 747 s each on 16 vCPUs (AMD EPYC, AMD EPYC 9755, Intel Xeon 6975P-C).", "r²SCAN+rVV10 single point, with a search for lower electronic states, 10 runs (96 to 98 atoms): 56 to 654 s each on 16 vCPUs (AMD EPYC, AMD EPYC 9755, Intel Xeon, Intel Xeon 6975P-C, Intel Xeon Platinum 8259CL, Intel Xeon Platinum 8488C).", "r²SCAN+rVV10 relaxation of a molecule in the DFT code, with the learned potential PET-MAD choosing the steps (2 atoms): 16 s on 8 vCPUs (AMD EPYC).", "r²SCAN+rVV10 single point of a molecule in the DFT code, with a search for lower electronic states (2 atoms): 18 s on 8 vCPUs (AMD EPYC).", "r²SCAN+rVV10 search for saddles and their ends in the DFT code, with the learned potential PET-MAD choosing the steps (98 atoms): 540 s on 16 vCPUs (Intel Xeon).", "rev-vdW-DF2 single point, with a search for lower electronic states, 3 runs (96 to 98 atoms): 105 to 253 s each on 16 vCPUs (Intel Xeon, Intel Xeon Platinum 8488C).", "RPBE single point, with a search for lower electronic states, 3 runs (96 to 98 atoms): 31 to 103 s each on 16 vCPUs (AMD EPYC, Intel Xeon, Intel Xeon 6975P-C).", "HSE06-D3(BJ) single point, with a search for lower electronic states (98 atoms): 23 s on one H100.", "ωB97M-V single point, with a search for lower electronic states (98 atoms): 39 s on one H100.", "rev-vdW-DF2 single point of a molecule in the DFT code, with a search for lower electronic states (2 atoms): 8 s on 8 vCPUs (AMD EPYC).", "RPBE single point of a molecule in the DFT code, with a search for lower electronic states (2 atoms): 5 s on 8 vCPUs (AMD EPYC).", "HSE06-D3(BJ) single point of a molecule in the DFT code, with a search for lower electronic states (2 atoms): 14 s on 8 vCPUs (AMD EPYC).", "ωB97M-V single point of a molecule in the DFT code, with a search for lower electronic states (2 atoms): 33 s on 8 vCPUs (AMD EPYC).", "HSE06-D3(BJ) single point, with a search for lower electronic states, 2 runs (96 to 98 atoms): 243 to 281 s each on 16 vCPUs (AMD EPYC).", "ωB97M-V single point, with a search for lower electronic states, 2 runs (96 to 98 atoms): 1,023 to 2,572 s each on 16 vCPUs (AMD EPYC, Intel Xeon).", "r²SCAN+rVV10 force constants by finite differences in the DFT code, 2 runs (96 to 98 atoms): 660 to 833 s each on 16 vCPUs (AMD EPYC 9755).", "r²SCAN+rVV10 force constants by finite differences in the DFT code (2 atoms): 20 s on 8 vCPUs (AMD EPYC)."]}